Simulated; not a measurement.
{"series": "infrared bands: on α-cristobalite SiO₂(101) with 4.9 single silanols per nm²: a precursor of Si binds at O–H and loses nPr as C₃H₈", "what_changes": "the rest of the precursor", "about": "These values are gathered from the members' own records, and the series may have further members that aren't given here. A pair of members is compared in the methods that have both. The methods disagree on it if two put it in opposite orders, each by more than any stated margin, and it's otherwise too close to tell if one is within that margin. Signs are counted likewise. A percentage is null where the mean size is within the margin. Agreement between methods doesn't show that they're right.", "quantities": [{"quantity": "the harmonic wavenumber of the highest heavy-atom stretch of O on A and M, after the step, in cm⁻¹", "methods_and_checks": ["Plane-wave PAW DFT on slabs in VASP 6.6.1, with each method's force constants at its own minimum, for the atoms around the named group alone. In the quantity's name, M stands for an added group's central atom, A for one of the face's own atoms other than C, N, O or a chalcogen, and Hal for a halogen. A mean is over r²SCAN+rVV10's modes of that motion, by our code's assignment, whatever their phase or intensity, so neither it nor a highest mode need be where a member's band peaks. The other methods' modes are matched to those. Anharmonicity, which these values lack, lowers a stretch of H by about 4%, or more if it's hydrogen-bonded. Against 27 measured bands of groups on oxides and nitrides, mostly as powders or films, r²SCAN+rVV10's wavenumbers (with anharmonicity for stretches of H, and otherwise harmonic) are a median 1.5% off, or 27 cm⁻¹, with 11 too high. 25 are within 6%, and the worst is 9% off. Of 24 differences of 20 cm⁻¹ or more between like bands, 19 have the right sign, and their median error is 60%. 2 more measured bands couldn't be matched with a calculated one. 1 hadn't finished, and couldn't turn the verdict. That missed our marks, which were a median of 2.5%, nine in ten within 6%, four signs in five, and differences to 50%."], "members": [{"member": "Si(nPr)(OMe)₃", "note": "Here it's the highest heavy-atom stretch of O on two Si.", "r²SCAN+rVV10": 1160.0, "rev-vdW-DF2": 1117.0, "PBEsol": 1132.0}, {"member": "Si(nPr)Cl₃", "note": "Here it's the highest heavy-atom stretch of O on two Si.", "r²SCAN+rVV10": 1126.0, "rev-vdW-DF2": 1081.0, "PBEsol": 1113.0}], "agreement": {"margin": 10.0, "all methods": {"on_each_member's_sign": {"agree": 2, "disagree": 0}, "on_each_pair's_order": {"agree": 1, "disagree": 0}}, "rev-vdW-DF2 against r²SCAN+rVV10": {"on_each_member's_sign": {"agree": 2, "disagree": 0}, "on_each_pair's_order": {"agree": 1, "disagree": 0}, "mean_difference": -44.0, "mean_absolute_difference_as_percent_of_the_mean_size": 3.8, "mean_absolute_difference_in_changes_between_members_as_percent_of_their_mean_size": 5.9}, "PBEsol against r²SCAN+rVV10": {"on_each_member's_sign": {"agree": 2, "disagree": 0}, "on_each_pair's_order": {"agree": 1, "disagree": 0}, "mean_difference": -20.5, "mean_absolute_difference_as_percent_of_the_mean_size": 1.8, "mean_absolute_difference_in_changes_between_members_as_percent_of_their_mean_size": 44.1}}}, {"quantity": "the harmonic wavenumber of the highest heavy-atom stretch of OH on A, after the step, in cm⁻¹", "methods_and_checks": ["Plane-wave PAW DFT on slabs in VASP 6.6.1, with each method's force constants at its own minimum, for the atoms around the named group alone. In the quantity's name, M stands for an added group's central atom, A for one of the face's own atoms other than C, N, O or a chalcogen, and Hal for a halogen. A mean is over r²SCAN+rVV10's modes of that motion, by our code's assignment, whatever their phase or intensity, so neither it nor a highest mode need be where a member's band peaks. The other methods' modes are matched to those. Anharmonicity, which these values lack, lowers a stretch of H by about 4%, or more if it's hydrogen-bonded. Against 27 measured bands of groups on oxides and nitrides, mostly as powders or films, r²SCAN+rVV10's wavenumbers (with anharmonicity for stretches of H, and otherwise harmonic) are a median 1.5% off, or 27 cm⁻¹, with 11 too high. 25 are within 6%, and the worst is 9% off. Of 24 differences of 20 cm⁻¹ or more between like bands, 19 have the right sign, and their median error is 60%. 2 more measured bands couldn't be matched with a calculated one. 1 hadn't finished, and couldn't turn the verdict. That missed our marks, which were a median of 2.5%, nine in ten within 6%, four signs in five, and differences to 50%."], "members": [{"member": "Si(nPr)(OMe)₃", "note": "Here it's the highest heavy-atom stretch of OH on Si.", "r²SCAN+rVV10": 1007.0, "rev-vdW-DF2": 982.0, "PBEsol": 1003.0}, {"member": "Si(nPr)Cl₃", "note": "Here it's the highest heavy-atom stretch of OH on Si.", "r²SCAN+rVV10": 979.0, "rev-vdW-DF2": 954.0, "PBEsol": 964.0}], "agreement": {"margin": 10.0, "all methods": {"on_each_member's_sign": {"agree": 2, "disagree": 0}, "on_each_pair's_order": {"agree": 1, "disagree": 0}}, "rev-vdW-DF2 against r²SCAN+rVV10": {"on_each_member's_sign": {"agree": 2, "disagree": 0}, "on_each_pair's_order": {"agree": 1, "disagree": 0}, "mean_difference": -25.0, "mean_absolute_difference_as_percent_of_the_mean_size": 2.5, "mean_absolute_difference_in_changes_between_members_as_percent_of_their_mean_size": 0.0}, "PBEsol against r²SCAN+rVV10": {"on_each_member's_sign": {"agree": 2, "disagree": 0}, "on_each_pair's_order": {"agree": 1, "disagree": 0}, "mean_difference": -9.5, "mean_absolute_difference_as_percent_of_the_mean_size": 1.0, "mean_absolute_difference_in_changes_between_members_as_percent_of_their_mean_size": 39.3}}}]}